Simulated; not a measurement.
{"formula": "NaBiO3", "space_group": "R-3", "property": "relaxed structure and ground state", "method": {"name": "optB88-vdW", "program": "VASP 6.6.1", "in_general": "The crystal is relaxed with density functional theory in VASP, a plane-wave PAW code, using optB88-vdW, a nonlocal van der Waals functional, with spin. DFT starts from a learned potential's guess (PET-MAD or PET-OMat) where that lies near the starting structure, and from the starting structure too where the guess goes far. A few collinear magnetic orders are tried wherever a moment survives, and the relaxation keeps the starting symmetry unless such an order lowers it. All this is at 0 K, for perfectly ordered crystals, without zero-point energy, spin–orbit coupling or a Hubbard U. VASP gives the energies, forces and stresses, and our own optimiser moves the atoms and the cell, with the stress corrected for the finite cutoff."}, "values": {"volume_Å3_per_atom": 14.67, "density_g_per_cm3": 6.34, "formation_energy_eV_per_atom": -1.325, "band_gap_eV": 1.08, "least_direct_gap_eV": 1.21, "magnetic_order": "none"}, "structure": {"cell": {"a": 5.657, "c": 15.878}, "sites": [["Na", "6c", 0, 0, 0.1381], ["Bi", "6c", 0, 0, 0.3444], ["O", "18f", 0.0186, 0.3867, 0.924]], "relaxed_in": "optB88-vdW", "starting_structure": "a measured one from the Crystallography Open Database", "before_relaxation": {"space_group": "R-3", "cell": {"a": 5.567, "c": 15.989}, "sites": [["Na", "6c", 0, 0, 0.1446], ["Bi", "6c", 0, 0, 0.3428], ["O", "18f", 0.0174, 0.3888, 0.9256]]}}, "measured": ["Measured at an unlisted temperature: a = 5.567 Å and c = 15.989 Å (Kumada et al., Materials Research Bulletin 35, 2397, 2000; COD 1526788). The relaxed volume is 2.5% larger. In the measured cell, the relaxed fractional coordinates put every atom within 0.11 Å of its measured place."], "notes_on_the_results": {"notes": ["Relaxed NaBiO₃: space group R-3, 10 atoms in the primitive cell, 14.67 Å³ per atom, 6.34 g/cm³", "Neighbours: Na has 6 O (3 at 2.35 and 3 at 2.54 Å) [NaO₆ octahedron, angles 70 to 104°]. Bi has 6 O (3 at 2.13 and 3 at 2.18 Å) [BiO₆ octahedron, angles 81 to 98°]. O has 2 Bi at 2.13 and 2.18 Å and 2 Na at 2.35 and 2.54 Å. The shortest Na–Bi distance is 3.28 Å, Bi–Bi 3.28 Å and Na–Na 3.39 Å.", "Formation energy: −1.325 eV per atom, from bcc Na (space group Im-3m), rhombohedral Bi (space group R-3m) and O₂ molecules.", "Magnetism: no moments survive from a start with parallel spins.", "Band gap (optB88-vdW): 1.08 eV, indirect, from a point near k = (0.53, −0.39, 0.33) to Γ. The least direct gap is 1.21 eV, at Γ. Here k is in the reciprocal axes of the conventional cell."]}, "run_times": {"this_calculation": ["VASP, optB88-vdW single point, 2 runs (10 atoms): 31 s (50 k-points, spin-polarised, light settings) and 59 s (162 k-points) on 16 vCPUs.", "The learned potential PET-OMat, finite-difference Hessian to precondition DFT's relaxation (10 atoms): 8 s on 4 vCPUs (Intel Xeon).", "VASP, optB88-vdW relaxation (10 atoms, 50 k-points, 4 steps): 98 s on 16 vCPUs (AMD EPYC).", "VASP, optB88-vdW single point with band energies (10 atoms, 4×4×4 k-mesh, bands at 130 k-points): 94 s on 16 vCPUs (Intel Xeon).", "Together these used 76 vCPU-minutes."]}}